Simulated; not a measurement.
{"formula": "Hf2VGa2", "space_group": "P4/mbm", "property": "electric field gradients and quadrupole couplings", "method": {"name": "r²SCAN", "program": "dft", "known_error": "In our tests on 74 crystals, none a known magnet or with a U, 83 quadrupole couplings lay typically 10% from the measured ones, but small ones can be far off, and in four salts with nearly degenerate d orbitals Fe's Mössbauer splittings were mostly 1.6 to 3 times too large."}, "notes": ["The gradients are for atoms at rest. Vzz is the tensor's principal value of largest size. A coupling is the size of eQVzz/h, for the isotope's tabulated quadrupole moment Q (Stone, IAEA, INDC(NDS)-0833, 2021).", "Spin–orbit coupling is left out, which can move the gradients at and beside Hf. In our tests it moved some heavy elements' by next to nothing, and Bi's in Bi₂Se₃ by over half.", "The gradients are those of the magnetic state, whose order, uneven filling of the orbitals or slight distortion can give a site a gradient or an asymmetry that the structure's symmetry forbids. Where it makes a site's atoms differ, the largest is given. An NQR line leaves out the hyperfine field of that order, which would split it.", "The remaining notes are on the crystal's structure and ground state.", "r²SCAN can give a metal moments that are too large, or that the real one lacks, and can choose the wrong order."], "caution": "Some of these results are doubtful; see the notes after them.", "values": {"sites": {"Hf": {"Vzz_1e21_V_per_m2": -9.61, "asymmetry": 0.6, "isotope": "177Hf", "quadrupole_coupling_size_MHz": 783, "highest_NQR_line_MHz": 162}, "V": {"Vzz_1e21_V_per_m2": 2.78, "asymmetry": 0.0, "isotope": "51V", "quadrupole_coupling_size_MHz": 3.49, "highest_NQR_line_MHz": 0.748}, "Ga": {"Vzz_1e21_V_per_m2": -2.14, "asymmetry": 0.79, "Vzz_axis": "at right angles to c", "isotope": "69Ga", "quadrupole_coupling_size_MHz": 8.85, "highest_NQR_line_MHz": 4.86}}}, "structure": {"cell": {"a": 6.893, "c": 3.754}, "sites": [["Hf", "4g", 0.1754, 0.6754, 0], ["V", "2b", 0, 0, 0.5], ["Ga", "4h", 0.3729, 0.8729, 0.5]], "relaxed_in": "r²SCAN", "starting_structure": "a calculated one from the Alexandria database"}, "ground_state": {"method": "r²SCAN", "program": "dft", "energy_above_hull_meV_per_atom": 12, "magnetic_order": "antiferromagnetic"}, "notes_on_the_results": {"notes": ["By Löwdin's projections, Ga's p orbital along the axis of Vzz holds 0.97 electrons, and the two across it 0.87 each on average. These counts move charge from anions to cations, so they compare only between sites with like neighbours, and to about 0.03 electron. In our tests an imbalance of under 0.2 electron followed the gradient poorly.", "At Hf and V, a coarser mesh of k-points may change the gradient by up to a quarter, or by 0.04 × 10²¹ V/m² where it is small."]}, "run_times": {"this_property": ["r²SCAN single point with electric field gradients, 2 runs (20 atoms, spin-polarised): 18 s (250 k-points) and 48 s (588 k-points) on 16 vCPUs (AMD EPYC).", "r²SCAN single point (20 atoms, 250 k-points, spin-polarised): 41 s on 16 vCPUs (AMD EPYC).", "Together these used 29 vCPU-minutes."]}}